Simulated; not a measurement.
{"formula": "Sc4PdZnGa2", "space_group": "R-3m", "property": "Bader charges", "method": {"name": "r²SCAN, with Bader's analysis of the density", "program": "our DFT code", "known_error": "In our tests on over 100 crystals, our DFT code's and VASP's mean charges of an element differed by 0.01 e in the median, and by about 0.3 e at most, in perchlorates, where our DFT code's match a calculation with all the electrons."}, "notes": ["Sites are numbered by element in the order of the structure's list, and are given only where an element's atoms differ by 0.05 e or more.", "A Bader charge is not an oxidation state: in a salt it's usually smaller, and in an alloy it also counts how the atoms share the space.", "Our own script averages the atoms' charges, and gives any maximum of the density on a bond between two like atoms of a non-metal or metalloid to those atoms.", "Electrons between the atoms, as in an electride, count as an atom's unless the density has a maximum there."], "structure": {"cell": {"a": 4.711, "c": 23.033}, "sites": [["Sc", "6c", 0, 0, 0.1237], ["Sc", "6c", 0, 0, 0.374], ["Pd", "3a", 0, 0, 0], ["Zn", "3b", 0, 0, 0.5], ["Ga", "6c", 0, 0, 0.2486]], "relaxed_in": "r²SCAN", "starting_structure": "a calculated one from the Alexandria database"}, "values": {"mean_charges_e": {"Sc": 1.48, "Pd": -1.75, "Zn": -1.13, "Ga": -1.52}, "charges_of_unlike_sites_e": {"Sc1": 1.45, "Sc2": 1.51}, "mean_basin_volumes_Å3": {"Sc": 11.8, "Pd": 26.4, "Zn": 22.6, "Ga": 25.7}}, "ground_state": {"method": "r²SCAN", "program": "our DFT code", "energy_above_hull_meV_per_atom": 9, "magnetic_order": "none"}, "run_times": {"this_property": ["Our DFT code, r²SCAN single point with Bader charges (8 atoms, 784 k-points): 22 s on 4 vCPUs (AMD EPYC)."]}}